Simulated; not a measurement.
{"fragment": "SiCH2CHCH2", "formula": "SiC3H5", "face": "NiSi(010)", "about": "Part of a network of reactions for the thermal atomic layer deposition of NiSi on itself. The slab was cut from the crystal at rev-vdW-DF2's lattice (a = 5.156, b = 3.364, c = 5.600 Å), and is 6.7 Å thick, with its lowest 40% of atoms held and Ni and Si outermost. In rev-vdW-DF2 its surface energy is 16% above that of the lowest face that was tried, (111), at chemical potentials midway between those of the film's equilibria with its two neighbouring solids. In rev-vdW-DF2's tests of this slab with Cl, CO and an adatom, a finer k-mesh than the energies' moved an energy of adsorption by up to 0.01 eV (0.9%), a wider cell (where the site was the same) by 0.05 eV (3.9%), and more held layers by 0.03 eV (2.3%), where the percentages are of those energies' mean size. Large adsorbates in the wide cell also shift the top atoms sideways, by up to 0.5 Å, which those tests don't cover. ", "method": "Plane-wave PAW DFT. rev-vdW-DF2 made the structures and vibrations, from starts that learned potentials proposed, and r²SCAN+rVV10, optB88-vdW and RPBE are single points on those structures. optB88-vdW is close kin to rev-vdW-DF2, so their agreement shows little, and RPBE has no dispersion, so it binds large fragments too weakly. A star marks what is adsorbed. Each fragment is alone in its cell on a clean face, where a film that grows is crowded and rough. Energies are electronic, with no zero-point energy unless they say so. The slab is Ni40Si40, with its lowest 32 atoms held, in a cell of 1.16 nm² by 22.5 Å, with a dipole correction. Its k-mesh is 2×2 shifted for structures and 3×3 shifted for energies, which are extrapolated from a Gaussian smearing of 0.2 eV. Each energy had a search for lower electronic states. rev-vdW-DF2's also tested for a magnet, and the other methods have spin only where it found one. Free molecules and solids were relaxed in rev-vdW-DF2 too, in cells and meshes of their own, and each method has one cutoff for them and the slab. Atoms count as bonded within 1.22 times the sum of their covalent radii plus 0.1 Å, and hollows of different stacking aren't told apart. Wavenumbers are with the slab held still, so by the reduced mass the stretch of a bond to one of its atoms is too low, by up to about half where that atom is much the lighter.", "search": "The learned potential PET-MAD relaxed 112 starts, which were made by docking it at random sites. It then tried 64 changes to the lowest. Another learned potential relaxed 144 more starts. DFT relaxed 5 of the proposed structures.", "known_errors": ["Against 9 binding energies of H, O and small molecules on Ru, Rh and Ir, derived from measurements, the mean absolute error was 0.33 eV (29% of the mean size) in rev-vdW-DF2, 0.49 (43%) in r²SCAN+rVV10, 0.33 (29%) in optB88-vdW and 0.29 (25%) in RPBE. In rev-vdW-DF2, all of them were too strong. RPBE's error is mostly that of NH₃ and two alkanes, which it binds too weakly or not at all. In rev-vdW-DF2, 7 differences between them of over 0.2 eV (0.61 on average) were 25% off, and 100% had the right sign. So rev-vdW-DF2 missed our pass mark (0.2 eV and 25%, with differences under 50% off and 85% right in sign). Trends between faces are barely tested. No measured case had a halogen, a precursor or a large ligand, or was on Mo or a compound.", "A random 75 early fragments were searched again, about three times as hard and from another seed. In rev-vdW-DF2 that found a state over 0.1 eV lower (3% of a mean formation energy) in 6 of them, by at most 0.8 eV. The larger ones among them had had about 50 to 65 starts on PET-MAD, where later ones have 112."], "first_starts_that_became_something_else_on_PET-MAD": {"[CH2]1[CH]2[CH2][Si]12*": 3, "cyclo[CH(CH2)CH2Si]*": 2, "SiCH(CH2)2*": 2, "CH2CHCH2* + Si*": 1}, "formation_energy_eV": {"reaction": "3 CH4(g) + SiH4(g) → SiCH2CHCH2* + 5.5 H2(g)", "rev-vdW-DF2": 1.19, "r²SCAN+rVV10": 1.25, "optB88-vdW": 1.31, "RPBE": 2.55, "range": "1.36 eV, 86% of their mean size (0.12 eV without RPBE)", "signs": "agree"}, "in_rev-vdW-DF2": {"bonded": "C to 1 Si (×2); Si to 1 Ni and 2 Si", "bonds_to_the_slab_Å": {"C1–Si(s)": [1.94], "C4–Si(s)": [1.93], "Si9–Ni(s)": [2.28], "Si9–Si(s)": [2.31, 2.6]}, "own_bonds_Å": {"C1–H2": 1.1, "C1–H3": 1.1, "C1–C4": 1.54, "C4–H5": 1.1, "C4–C6": 1.53, "C6–H7": 1.1, "C6–H8": 1.11, "C6–Si9": 1.96}, "bader_charge_e": -1.0, "bader_charges_e": {"C1": -0.62, "H2": 0.01, "H3": 0.02, "C4": -0.58, "H5": 0.02, "C6": -0.61, "H7": 0.01, "H8": 0.0, "Si9": 0.75}, "work_function_eV": {"clean": 5.01, "with_it": 4.59}, "d_band_centre_of_the_bonded_atoms_when_clean_eV": -1.77, "largest_move_of_a_slab_atom_Å": 0.36, "poses_and_their_eV_above_it_on_the_structures_mesh": [["C to 1 Si (×2); Si to 1 Ni and 2 Si", 0.0], ["C to 1 Si (×2); Si to 1 Ni and 2 Si", 0.06], ["C to 1 Si (×2); Si to 2 Ni and 2 Si", 0.14], ["C to 1 Si (×2); Si to 2 Ni and 2 Si", 0.2], ["C to 1 Si (×2); Si to 2 Ni and 1 Si", 0.48]], "structure_Å": "C1 0.00 0.00 1.84; H2 -0.64 -0.86 2.08; H3 0.80 0.04 2.60; C4 -0.81 1.31 1.82; H5 -1.73 1.19 2.43; C6 -0.07 2.58 2.26; H7 -0.04 2.70 3.36; H8 0.98 2.56 1.91; Si9 -0.93 4.10 1.36; Si(s) 0.83 -0.29 0.11; Si(s) -1.49 1.89 0.12; Si(s) 0.82 4.85 0.05; Ni(s) -2.78 3.82 0.07"}, "run_times": ["a search for a fragment's poses with the learned potential PET-MAD (89 atoms): 701 s on 16 vCPUs (AMD EPYC).", "relaxations with a learned potential, and not DFT (89 atoms): 21 s on one shared H100.", "rev-vdW-DF2 relaxation of a slab, 6 runs (80 to 89 atoms): 40 to 199 s each on 16 vCPUs (AMD EPYC, Intel Xeon).", "rev-vdW-DF2 single point on a slab, with a search for lower electronic states, 3 runs (80 to 89 atoms): 25 to 332 s each on 16 vCPUs (AMD EPYC, Intel Xeon).", "r²SCAN+rVV10 single point on a slab, with a search for lower electronic states, 2 runs (80 to 89 atoms): 243 to 299 s each on 16 vCPUs (Intel Xeon).", "optB88-vdW single point on a slab, with a search for lower electronic states, 2 runs (80 to 89 atoms): 48 to 96 s each on 16 vCPUs (Intel Xeon).", "RPBE single point on a slab, with a search for lower electronic states, 2 runs (80 to 89 atoms): 28 to 45 s each on 16 vCPUs (AMD EPYC).", "rev-vdW-DF2 force constants of an adsorbate by finite differences in the DFT code, 2 runs (89 atoms): 552 to 1,087 s each on 16 vCPUs (Intel Xeon)."]}